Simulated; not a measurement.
{"formula": "WMo3Se2S6", "space_group": "P3m1", "property": "large polarons", "method": {"name": "r²SCAN+rVV10, by Fröhlich's model and Feynman's solution of it, from the band masses, the Born charges and the vibrations at Γ, with the response to a field in r²SCAN", "program": "dft", "known_error": "In our tests on six simple semiconductors and halides, the electrons' coupling lay within 20% of the value that follows from measurements in five (listed by Devreese, arXiv:cond-mat/0004497) and was half of it in CuCl (whose measured phonon we took from memory), and holes, edges of d or f bands and compounds of Pb, Bi or Po weren't tested."}, "notes": ["Spin–orbit coupling is left out. Where an edge is made of the levels of W or Se, other than s levels, it can change that carrier's mass severalfold, and the other values change with the mass.", "Masses are in electron masses, at the polar phonons' energy from each band edge, and α is the Fröhlich coupling. The model leaves out short-range forces, which can trap a carrier whatever its α."], "caution": "Some of these results are doubtful; see the notes after them.", "structure": {"cell": {"a": 3.203, "c": 25.244}, "sites": [["W", "1a", 0, 0, 0], ["Mo", "1a", 0, 0, 0.4912], ["Mo", "1b", "1/3", "2/3", 0.2458], ["Mo", "1b", "1/3", "2/3", 0.7452], ["Se", "1a", 0, 0, 0.6781], ["Se", "1a", 0, 0, 0.8123], ["S", "1a", 0, 0, 0.1846], ["S", "1a", 0, 0, 0.3071], ["S", "1b", "1/3", "2/3", 0.0615], ["S", "1b", "1/3", "2/3", 0.4299], ["S", "1b", "1/3", "2/3", 0.5524], ["S", "1b", "1/3", "2/3", 0.9385]], "relaxed_in": "r²SCAN+rVV10", "starting_structure": "a calculated one from the Alexandria database"}, "values": {"electron_frohlich_coupling": null, "electron_polaron_binding_meV": null, "electron_polaron_mass_m_e": null, "hole_frohlich_coupling": 0.017, "hole_polaron_binding_meV": 0.67, "hole_polaron_mass_m_e": 0.92, "mean_longitudinal_polar_phonon_meV": 40}, "ground_state": {"method": "r²SCAN+rVV10", "program": "dft", "energy_above_hull_meV_per_atom": 10, "magnetic_order": "none"}, "notes_on_the_results": {"notes": ["ε∞ is 11.84 and ε₀ is 12.0, and 1/ε∞ − 1/ε₀, as a mean over directions, is 0.000946. The longitudinal polar modes that screen most lie between 37 and 47 meV.", "Electrons, at K: by our interpolation, one of their bands is flat, or curves the other way, in some direction, so no mass is given, and the model isn't applied.", "Holes, at Γ: the conductivity mass is 0.92, and α uses ⟨√m⟩² = 0.89. Summed over the polar modes, α is 0.02, and with a mean phonon of 40 meV the length √(ħ/2mω) is 10.3 Å. The polaron is bound by 0.67 meV, and its mass is 0.92.", "Each band within 0.12 eV of an edge is calculated out to 0.4 Å⁻¹ from it, and interpolated smoothly between the calculated directions. The conductivity mass is from the carriers' mean squared speed in those bands, by Boltzmann's weights. Their kT is set to two fifths of the phonons' energy, so that a parabolic band's current would be carried at that energy.", "For the coupling and the range of masses, a band is taken as a parabola in each direction, which understates α and the polaron's mass where it flattens further out. Where it doesn't reach the phonons' energy, the parabola is fitted where it comes nearest to that, and is rough. In the coupling, a split-off band counts by its Boltzmann factor at 300 K, or is left out if it's over 0.04 eV away and flat in some direction. A polaron's mass is the conductivity mass times the factor that Feynman's whole solution gives for the ellipsoid that best fits its band.", "The lowest vibration at Γ, at 19 cm⁻¹, is too near zero to tell whether the crystal would distort.", "With so narrow a calculated gap, ε∞ and a light band's mass can be far off, and the polarons' values with them.", "The remaining notes are on the crystal's structure and ground state.", "At its size, the gap in r²SCAN+rVV10 is typically 20 to 40% too narrow, by our tests, and can be under half the real one."]}, "run_times": {"this_property": ["r²SCAN+rVV10 finite-difference Γ-point phonons with their ground state (12 atoms, 144 k-points): 2.5 min on 16 vCPUs (Intel Xeon).", "r²SCAN DFPT permittivity and Born charges with their ground state (12 atoms, 144 k-points, further k-points of its own for the field's response): 51 s on 16 vCPUs (Intel Xeon).", "r²SCAN+rVV10 single point with band energies, 2 runs (12 atoms, 144 k-points): 12 s (bands at 56 k-points) and 13 s (bands at 70 k-points) on 16 vCPUs (Intel Xeon).", "r²SCAN+rVV10 single point with band energies, 2 runs (12 atoms, 144 k-points): 8 s (bands at 1 k-point) and 12 s (bands at 21 k-points) on 4 vCPUs (Intel Xeon).", "r²SCAN+rVV10 single point with band energies (12 atoms, 144 k-points, bands at 169 k-points): 52 s on 4 vCPUs (Intel Xeon).", "Together these used 65 vCPU-minutes."]}}